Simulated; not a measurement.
{"formula": "TaWIr2", "space_group": "P4/mmm", "property": "relaxed structure and formation energy", "method": {"name": "r²SCAN", "program": "dft", "known_error": "On alloys and other crystals with few anions or none in our tests, it missed measured formation enthalpies by 0.05 eV per atom and volumes by 1.5% on average. Its competing phases and elements may have used any of our builds. Put on one zero, their energies agreed within 0.13 meV per atom in nine of ten, but about one magnetic run in fifty ended in another state."}, "notes": ["A learned potential took the relaxation's first steps, and DFT finished it. No distortion of lower symmetry was looked for, except any that an order of spins or orbitals brings, so the crystal may be unstable against one.", "The values with spin–orbit coupling rest on a further run, with no atom moved. All the others leave it out.", "The hull is built from a list of measured and predicted phases of these elements, in the same method. Most of those were relaxed by a learned potential and then loosely by DFT, which in a few left the potential's cell as it was.", "In our tests the cohesive energies of 22 transition metals missed by 0.4 eV per atom on average, and a compound carries its elements' errors in proportion.", "The states at the Fermi level are averaged over about 0.1 eV.", "The formation energy is relative to bcc Ta, bcc W and fcc Ir.", "Our list of phases has no other structure of this formula, so none was compared."], "values": {"formation_energy_eV_per_atom": -0.475, "energy_above_hull_meV_per_atom": 67, "cohesive_energy_eV_per_atom": 8.02, "band_gap_eV": 0.0, "states_at_fermi_level_per_eV_per_atom": 0.63, "unenhanced_sommerfeld_coefficient_mJ_per_K2_per_mol_of_atoms": 1.49, "density_g_per_cm3": 20.29, "volume_Å3_per_atom": 15.33, "magnetic_order": "none", "formation_energy_with_spin_orbit_eV_per_atom": -0.473, "band_gap_with_spin_orbit_eV": 0.0, "states_at_fermi_level_with_spin_orbit_per_eV_per_atom": 0.63, "dimensions_of_bonding": 3, "is_polar": false, "nearest_neighbours_Å": {"Ta–Ir": 2.78, "W–Ir": 2.78}, "neighbours": {"Ta": "8 Ir at 2.78 Å and 4 W at 2.81 Å [cuboctahedron]", "W": "8 Ir at 2.78 Å and 4 Ta at 2.81 Å [cuboctahedron]", "Ir": "4 Ta at 2.78 Å, 4 W at 2.78 Å and 4 Ir at 2.81 Å [cuboctahedron]"}, "shortest_distances_of_other_pairs_Å": {"Ta–Ta": 3.89, "W–W": 3.89}, "lowest_mixture_of_other_formulas": [{"formula": "TaIr2", "space_group": "I4_1/amd", "share_of_atoms": 0.75, "formation_energy_eV_per_atom": -0.723, "structure_is_from": "our own calculations"}, {"formula": "W", "share_of_atoms": 0.25}], "energy_above_that_mixture_meV_per_atom": 67}, "structure": {"cell": {"a": 3.969, "c": 3.892}, "sites": [["Ta", "1a", 0, 0, 0], ["W", "1c", 0.5, 0.5, 0], ["Ir", "2e", 0, 0.5, 0.5]], "relaxed_in": "r²SCAN", "before_relaxation": {"source": "a calculated one from the Alexandria database", "space_group": "P4/mmm", "cell": {"a": 3.995, "c": 3.917}, "sites": [["Ta", "1a", 0, 0, 0], ["W", "1c", 0.5, 0.5, 0], ["Ir", "2e", 0, 0.5, 0.5]]}}, "notes_on_the_results": {"notes": ["No lower state came from starting with parallel or opposed spins."]}, "run_times": {"relaxation_and_ground_state": ["The learned potential PET-MAD, first guess at the structure, which DFT may not use (4 atoms): 10 s on 4 vCPUs (AMD EPYC).", "r²SCAN single point, 12 runs: from 7 s (4 atoms, 500 k-points, light settings) to 29 s (8 atoms, 320 k-points, spin-polarised, light settings) on 4 vCPUs (Intel Xeon), summing to 2.5 min.", "r²SCAN relaxation (4 atoms, 588 k-points, 6 steps): 14 s on 4 vCPUs (Intel Xeon).", "r²SCAN relaxation (4 atoms, 3,528 k-points, 5 steps): 9 s on 16 vCPUs (Intel Xeon).", "r²SCAN single point with band energies (4 atoms, 686 k-points, bands at 307 k-points): 14 s on 4 vCPUs (Intel Xeon).", "r²SCAN single point with density of states (4 atoms, 2,304 k-points): 20 s on 4 vCPUs (Intel Xeon).", "r²SCAN+SOC single point with density of states (4 atoms, 2,304 k-points): 27 s on 16 vCPUs (Intel Xeon).", "Together these used 24 vCPU-minutes."]}}